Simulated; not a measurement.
{"what": "The least recoil energy that knocks GeF off a surface, as in sputtering and in the ion step of plasma atomic layer etching", "surface": "bare Ge(100), with buckled dimers (p(2×2)), then modified (added F: 16 in the cell, or 12.5 per nm²)", "kick": "It's given to the group GeF, led by its Ge, along the outward normal. All its atoms get the same velocity, whereas a real collision usually hits one. Of a recoil of the Ge alone, only 79% would be the motion of the group as a whole, so its threshold could be quite different.", "series": "Other records change the material, its ending, the modifier, its coverage, the kicked atoms or the angle.", "method": "Born–Oppenheimer molecular dynamics in plane-wave PAW DFT, with r²SCAN in VASP, a cutoff of 400 eV and no dipole correction. It has a shifted 2×2 mesh, Gaussian smearing of 0.08 eV, whose free energy it follows, and the PAW files F, Ge and H.", "search": "The kicked atoms are given one common velocity, and the rest start still, at 0 K. Velocity Verlet moves them on VASP's forces, with no thermostat and a time step that keeps each move under about 0.1 Å. As bonds stretch, the electrons are solved again from spin-polarised starts, and a lower state is taken. A trial near the threshold then goes back to about where that state became the lower. The energy that it still gains is added to the outward motion of the kicked atoms and their ligands. A trial ends once the leading atom has turned back, or has come clear, with whatever it carries, by 2.5 Å more than the covalent radii's sum and at least 4 Å, or by 0.8 Å less once it's over the whole slab and pulled by under 0.2 eV/Å. One that does neither in 1.6 ps or 700 steps, or that nears the slab's next image, counts as not leaving. One that is clear counts as leaving if it has energy to spare. That is its kinetic energy along the normal, less the binding that remains and the numerical drift of the total energy, of which a hot molecule, or one with atoms that weren't kicked, is charged only its rise's share. The binding comes from the slab and the fragment calculated apart, each neutral and as it stands. Kicks are tried until one that takes it off and one that doesn't lie within 6%. That assumes that a stronger kick never does less, which can fail where the atom runs into others or can take them with it. Where that seemed likely, a weaker kick was tried too.", "limits": "This is one site and one direction, and counts only the first flight. What leaves is taken to be neutral, and the electrons stay in their lowest state that was found. Their total spin is free to change, which a real flight may be too quick for, and would then cost more. There are no vibrations, which would spread the threshold, and no spin–orbit coupling, which would lower it for a heavy open-shell atom. It isn't the ion energy at which sputtering begins, since an ion passes on only part of its energy, and that has to be turned outwards.", "check_against_measurements": "Three thresholds in r²SCAN were checked against electron-beam damage. A threshold's largest part is the energy to free an atom, which was checked by 24 elements' cohesive energies, without zero-point or spin–orbit terms. In r²SCAN those are a mean of 0.36 eV (6%) off, and the differences between elements 0.51 eV (25%), of which 94% have the right sign. The three thresholds meet the marks that were set beforehand, but those differences miss theirs, of 20%, so a comparison between elemental solids is rough. Ge's own cohesive energy is 3.89 eV, 0.8% over its sublimation enthalpy at 298 K (CODATA, 1989). Its bonds to other elements weren't checked.", "slab": "F₁₆Ge₅₆H₁₆, over 128 Å². The slab was cut from the bulk crystal, with 7 atomic layers and an H-capped back. The lowest 2 layers and their H are held. Of the surface before its modification: The p(2×2) buckling stands in for the real face's closely related c(4×2). The modified layer is the lowest, in r²SCAN+rVV10 in our DFT code, of those that learned potentials proposed after 17,000 trial structures. A plasma leaves a layer that is less ordered, and often thicker. Its lattice is r²SCAN+rVV10's, from our DFT code. Its free atoms were relaxed in r²SCAN in VASP, to a largest force of 0.04 eV/Å.", "threshold_in_r²SCAN": {"eV": 5.46, "between_eV": [5.454, 5.754], "found": "where the spare energy vanishes, by interpolation", "the_Ge_leaves_just_above_it_as": "GeF", "ratio_to_the_frozen_removal_energy": 1.06}, "the_kicked_atoms": {"about": "In r²SCAN, before the kick. Bonds are judged by distance, up to 1.25 times the covalent radii's sum, but none is counted between a compound's cations, and only one for an H on a non-metal. Bader's charges scatter by about 0.1 e between like atoms, and divide a bond between the host's own atoms unreliably.", "kicked_mass_Da": 91.6, "depth_of_the_Ge_under_the_highest_atom_Å": 1.73, "bonds_to_the_rest_Å": {"Ge–Ge": [2.41, 2.41], "Ge–F": [1.98, 2.02]}, "bonds_within_the_group_Å": {"Ge–F": [1.73]}, "Bader_charges_e": {"the_kicked_Ge": 1.31, "the_whole_group": 0.68, "mean_of_the_atoms_that_hold_it": {"F": -0.77, "Ge": 0.05}}, "the_slab's_gap_on_these_k_points_eV": 1.55}, "frozen_removal_energy": {"about": "The energy to take the kicked atoms far away with every atom frozen, theirs and the slab's, as single points on the r²SCAN structure. The slab and the free atoms are each neutral, and each the lowest that a few starting spins led to. The other methods start from r²SCAN's electronic states, and only rVV10 has long-range dispersion. Nothing relaxes, so it's more than a desorption energy.", "eV": {"r²SCAN": 5.15, "r²SCAN+rVV10": 5.37, "PBEsol": 5.05, "RPBE": 3.8, "HSE06": 5.18}, "the_methods": "agree that it costs energy", "spread_eV": 1.57, "spread_%_of_r²SCAN's": 30.5, "moments_in_r²SCAN_μB": {"free GeF": 1, "the slab that is left": 1.01}}, "trials_in_r²SCAN": [{"kick_eV": 5.454, "outcome": "GeF comes clear, but would fall back", "after_fs": 234, "steps_calculated": 88, "highest_rise_of_the_group's_centre_Å": 4.63, "kinetic_energy_along_the_normal_eV": 0.89, "binding_that_remains_eV": 0.82, "spare_eV": -0.01, "gained_by_changes_of_spin_state_eV": 0.06, "drift_of_the_total_energy_%_of_the_kick": 1.4}, {"kick_eV": 5.754, "outcome": "GeF leaves", "after_fs": 203, "steps_calculated": 83, "highest_rise_of_the_group's_centre_Å": 4.47, "kinetic_energy_along_the_normal_eV": 1.26, "binding_that_remains_eV": 0.84, "spare_eV": 0.31, "gained_by_changes_of_spin_state_eV": 0.1, "drift_of_the_total_energy_%_of_the_kick": 1.9}, {"kick_eV": 7.506, "outcome": "GeF leaves", "after_fs": 155, "steps_calculated": 67, "highest_rise_of_the_group's_centre_Å": 4.6, "kinetic_energy_along_the_normal_eV": 3.07, "binding_that_remains_eV": 0.88, "spare_eV": 2.08, "gained_by_changes_of_spin_state_eV": 0.08, "drift_of_the_total_energy_%_of_the_kick": 1.5}], "the_slowest_flight_that_left": {"about": "In r²SCAN, after the kick of 5.754 eV. The rise, the kinetic energy and the pull are along the normal, for the centre of mass of the kicked atoms with any ligands that hung on them, less any that have broken away. Their moment is that within the PAW spheres, which hold only part of it.", "columns": ["fs", "rise_Å", "kinetic_energy_eV", "the_cell's_potential_energy_eV", "pull_back_eV_per_Å", "moment_μB"], "rows": [[15.71, 0.53, 4.76, 0.99, 3.17, 0.0], [33.33, 1.03, 3.2, 2.38, 2.14, 0.0], [52.95, 1.52, 2.77, 2.7, 0.6, 0.0], [75.83, 2.06, 2.46, 2.83, 0.61, 0.0], [98.71, 2.56, 2.1, 3.01, 0.77, 0.0], [121.6, 3.02, 1.78, 3.26, 0.62, 0.0], [147.75, 3.51, 1.59, 3.6, 0.39, 0.16], [177.17, 4.03, 1.37, 3.92, 0.35, 0.2]], "hardest_pull_eV_per_Å": 3.32, "at_a_rise_of_Å": 0.61, "as_GeF_comes_clear": {"angle_from_the_normal_deg": 0, "kinetic_energy_of_its_sideways_motion_eV": 0.0, "kinetic_energy_of_its_rotation_and_vibration_eV": 0.0, "kinetic_energy_of_the_slab_eV": 0.67, "largest_move_of_an_atom_of_the_slab_Å": 0.85}}, "tests_of_the_method": {"The frozen removal energy in r²SCAN on a Γ-centred 3×3 mesh": {"eV": 5.12, "difference_eV": -0.03, "difference_%": -0.6}}, "structure": {"about": "In Å, with atoms counted from 0.", "cell": [[11.313, 0.0, 0.0], [0.0, 11.313, 0.0], [0.0, 0.0, 25.0]], "symbols": ["Ge", "Ge", "Ge", "Ge", "Ge", "Ge", "Ge", "Ge", "Ge", "Ge", "Ge", "Ge", "Ge", "Ge", "Ge", "Ge", "H", "H", "H", "H", "H", "H", "H", "H", "H", "H", "H", "H", "H", "H", "H", "H", "Ge", "Ge", "Ge", "Ge", "Ge", "Ge", "Ge", "Ge", "Ge", "Ge", "F", "F", "Ge", "Ge", "Ge", "Ge", "Ge", "Ge", "Ge", "Ge", "Ge", "Ge", "F", "F", "Ge", "Ge", "Ge", "Ge", "Ge", "Ge", "Ge", "Ge", "Ge", "Ge", "Ge", "Ge", "Ge", "Ge", "Ge", "Ge", "Ge", "Ge", "Ge", "Ge", "F", "F", "F", "F", "F", "F", "F", "F", "F", "F", "F", "F"], "positions": [[8.485, 5.657, 2.938], [0.0, 8.485, 2.938], [8.485, 0.0, 2.938], [0.0, 2.828, 2.938], [2.828, 5.657, 2.938], [5.657, 8.485, 2.938], [2.828, 0.0, 2.938], [5.657, 2.828, 2.938], [9.899, 4.243, 4.352], [1.414, 7.071, 4.352], [9.899, 9.899, 4.352], [1.414, 1.414, 4.352], [4.243, 4.243, 4.352], [7.071, 7.071, 4.352], [4.243, 9.899, 4.352], [7.071, 1.414, 4.352], [7.63, 4.815, 2.007], [9.34, 6.498, 2.007], [0.842, 9.34, 2.007], [10.472, 7.63, 2.007], [7.648, 10.459, 2.0], [9.322, 0.855, 2.0], [10.459, 1.992, 2.0], [0.855, 3.665, 2.0], [1.992, 4.802, 2.0], [3.665, 6.511, 2.0], [4.802, 7.648, 2.0], [6.511, 9.322, 2.0], [1.974, 10.472, 2.007], [3.683, 0.842, 2.007], [4.815, 1.974, 2.007], [6.498, 3.683, 2.007], [0.0, 5.656, 5.762], [11.317, -0.004, 5.761], [1.413, 4.24, 7.173], [1.417, 9.893, 7.173], [2.828, 5.654, 8.589], [2.828, -0.003, 8.589], [4.244, 4.243, 9.987], [4.244, 9.9, 9.987], [5.673, 5.643, 11.329], [5.674, -0.014, 11.329], [7.081, -1.409, 11.393], [5.657, -0.009, 13.059], [2.832, -2.833, 5.761], [14.142, -8.485, 5.762], [4.245, -4.249, 7.173], [4.242, 1.412, 7.173], [5.656, -2.831, 8.589], [5.656, -8.488, 8.589], [7.073, -4.242, 9.987], [7.073, 1.414, 9.987], [8.503, -2.843, 11.329], [8.501, -8.498, 11.329], [9.909, -9.894, 11.393], [8.486, -2.837, 13.06], [-5.657, 0.0, 5.762], [5.661, -5.661, 5.761], [-4.244, -1.417, 7.173], [-4.24, 4.236, 7.173], [-2.829, -0.003, 8.589], [-2.829, -5.659, 8.589], [-1.412, -1.414, 9.987], [-1.412, 4.243, 9.987], [0.016, -0.013, 11.328], [0.017, -5.671, 11.329], [-2.824, 2.824, 5.761], [8.485, -2.829, 5.762], [-1.412, 1.408, 7.173], [-1.415, 7.068, 7.172], [-0.001, 2.826, 8.589], [-0.001, -2.831, 8.589], [1.416, 1.414, 9.987], [1.416, 7.071, 9.987], [2.846, 2.814, 11.329], [2.844, -2.842, 11.329], [4.252, -4.237, 11.393], [4.252, 1.42, 11.394], [2.829, -2.837, 13.059], [1.424, 4.248, 11.392], [0.001, -5.666, 13.059], [2.829, 2.82, 13.059], [9.909, -4.237, 11.393], [-2.828, 2.82, 13.059], [5.657, 5.648, 13.059], [7.081, 4.248, 11.393], [1.424, 9.905, 11.393], [0.0, -0.009, 13.06]], "held_atoms": [0, 1, 2, 3, 4, 5, 6, 7, 8, 9, 10, 11, 12, 13, 14, 15, 16, 17, 18, 19, 20, 21, 22, 23, 24, 25, 26, 27, 28, 29, 30, 31], "kicked_atoms": [40, 84], "direction_of_the_kick": [0, 0, 1], "moves_of_over_0.2_Å_by_the_end_of_the_trial_at_5.754_eV": {"Ge 38": [0.49, 0.49, 0.18], "Ge 40": [0.03, -0.01, 4.47], "Ge 50": [-0.49, -0.49, 0.18], "Ge 52": [-0.33, -0.34, -0.02], "Ge 53": [-0.17, 0.18, 0.36], "F 54": [0.01, -0.03, -0.22], "F 55": [-0.21, -0.22, -0.02], "Ge 62": [-0.16, -0.15, 0.07], "Ge 72": [0.15, 0.15, 0.06], "Ge 74": [0.33, 0.33, -0.03], "Ge 75": [0.14, -0.13, 0.34], "F 76": [0.0, 0.05, 0.76], "F 77": [0.13, 0.15, -0.05], "F 78": [-0.31, 0.32, 0.23], "F 81": [0.23, 0.22, -0.03], "F 82": [-0.15, -0.14, -0.05], "F 83": [0.33, -0.34, 0.23], "F 84": [-0.01, 0.01, 4.47], "F 85": [0.08, -0.01, 0.85]}}, "run_times": ["r²SCAN relaxation in VASP (88 atoms): 1,247 s on 32 vCPUs (AMD EPYC).", "single point in VASP (r²SCAN), 7 runs (86 to 88 atoms): 215 to 1,756 s each on 32 vCPUs (AMD EPYC).", "single points of a free atom or molecule in VASP, in several spin states (r²SCAN), 4 runs (2 atoms): 42 to 56 s each on 16 vCPUs (AMD EPYC, Intel Xeon).", "a leg of a r²SCAN trajectory in VASP, 12 runs (88 atoms): 2,477 to 5,913 s each on 32 vCPUs (AMD EPYC, Intel Xeon).", "single points in VASP (r²SCAN, r²SCAN+rVV10, PBEsol, RPBE), 2 runs (86 to 88 atoms): 263 to 985 s each on 32 vCPUs (AMD EPYC, Intel Xeon).", "single points of a free atom or molecule in VASP, in several spin states (r²SCAN, r²SCAN+rVV10, PBEsol, RPBE) (2 atoms): 89 s on 16 vCPUs (AMD EPYC).", "r²SCAN single point in VASP, with Bader's charges by critic2 (88 atoms): 179 s on 32 vCPUs (AMD EPYC).", "single points in VASP (r²SCAN, HSE06), 2 runs (86 to 88 atoms): 1,519 to 3,080 s each on 32 vCPUs (Intel Xeon).", "single points of a free atom or molecule in VASP, in several spin states (r²SCAN, HSE06) (2 atoms): 80 s on 16 vCPUs (AMD EPYC)."]}